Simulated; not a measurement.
{"formula": "Ba3Si2B6O16", "space_group": "P-1", "property": "core-level binding energy in X-ray photoemission", "of": {"line": "Ba 3d5/2"}, "method": {"name": "HSE06 without the valence electrons' spin–orbit coupling, with a core electron taken out of one atom in a supercell of 54 atoms, and the valence electrons relaxed (ΔSCF)", "program": "dft", "known_error": "In our tests without moments, this calculation in HSE06 put 15 measured lines of elements past Ti too low by 0.4 to 2.8 eV, and in our runs it put the 3d lines of Ba and Cs about 5 eV below estimates that add r²SCAN's shift to the metal's measured line, so only differences between one element's crystals should be set against measurements."}, "notes": ["The hole leaves the supercell charged. The DFT code adds 0.84 eV for its periodic images, with the electrons' permittivity of 2.8 to 2.9 that it gives in r²SCAN.", "Counted from the valence band's top, an energy tells as much of that top as of the atom's charge, and a spectrum that is counted from the Fermi level would lie higher.", "The sites of Ba are numbered as the structure lists them, and a value without a site is the mean over its atoms.", "The energies are the calculation's own, with no measured line to set their scale. In the supercell, the DFT code's search for a lower state of the electrons was off. Satellites, vibrations and surfaces are left out.", "The remaining notes are on the crystal's structure and ground state.", "The gap in r²SCAN is typically 20 to 30% too narrow, by our tests."], "structure": {"cell": {"a": 5.032, "b": 7.572, "c": 8.547, "alpha": 77.17, "beta": 77.73, "gamma": 87.36}, "sites": [["Ba", "1a", 0, 0, 0], ["Ba", "2i", 0.1211, 0.5798, 0.7341], ["Si", "2i", 0.2589, 0.1738, 0.5595], ["B", "2i", 0.3167, 0.7597, 0.296], ["B", "2i", 0.469, 0.3047, 0.9755], ["B", "2i", 0.4787, 0.0916, 0.253], ["O", "2i", 0.0287, 0.7267, 0.3888], ["O", "2i", 0.2003, 0.3242, 0.9943], ["O", "2i", 0.2786, 0.972, 0.6724], ["O", "2i", 0.2847, 0.1783, 0.3665], ["O", "2i", 0.3551, 0.6391, 0.1784], ["O", "2i", 0.3655, 0.9451, 0.2048], ["O", "2i", 0.4041, 0.7715, 0.8954], ["O", "2i", 0.4987, 0.7057, 0.4147]], "relaxed_in": "r²SCAN", "starting_structure": "a measured one from the Crystallography Open Database"}, "values": {"binding_energy_from_the_valence_band_top_eV": 773.23, "binding_energy_from_the_valence_band_top_by_site_eV": {"Ba1": 773.0, "Ba2": 773.34}, "counted_from": "the valence band's top"}, "ground_state": {"method": "r²SCAN", "program": "dft", "energy_above_hull_meV_per_atom": 0, "magnetic_order": "none"}, "notes_on_the_results": {"notes": ["The same calculation in plain r²SCAN gives a mean of 776.97 eV. Part of that difference is the core's own, and alike in all of the element's crystals."]}, "run_times": {"this_property": ["HSE06 single point (27 atoms, 16 k-points): 21 s on 16 vCPUs (AMD EPYC).", "r²SCAN DFPT permittivity and Born charges with their ground state (27 atoms, 36 k-points, further k-points of its own for the field's response): 19 s on 16 vCPUs (AMD EPYC).", "pydefect, image-charge correction: 1 s on 4 vCPUs (Intel Xeon).", "HSE06 ΔSCF core-level binding energy from a ground state and a spin-polarised core-hole run, 2 runs (54 atoms, 8 k-points): 19 to 21 min each on 16 vCPUs (AMD EPYC).", "r²SCAN single point (27 atoms, 16 k-points): 14 s on 4 vCPUs (AMD EPYC).", "r²SCAN ΔSCF core-level binding energy from a ground state and a spin-polarised core-hole run, 2 runs (54 atoms, 8 k-points): 49 to 68 s each on 16 vCPUs (AMD EPYC).", "Together these used 11 vCPU-hours."]}}